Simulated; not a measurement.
{"film": "amorphous Ga–Zn oxide (Ga:Zn = 2:1)", "defect": "an oxygen vacancy", "method": "Plane-wave PAW DFT in VASP 6.6.1, with the potentials In_d, Ga_d_GW, Zn, O and H, at 450 eV, in a periodic amorphous cell of about 72 metal atoms, made self-consistent at the one k-point (¼, ¼, ¼). Each run begins with a rough one in PBEsol, which in a charged cell gives a BRMIX warning, as it starts from neutral atoms. Every run is a single point at a structure that r²SCAN relaxed in our DFT code, in a cell that a learned potential had quenched. A defect's structure is a minimum from a search about one site. It needn't be the lowest there, nor its charge the stable one. The cell has one defect for about 100 O, and a uniform background cancels any charge. Its O are matched to the perfect film's by the least movement, which also names any vacant site, and a distance from the defect is from the nearest of that site and its H. r²SCAN and LAK are meta-GGAs, and HSE06 is a screened hybrid. A quadrupole coupling, as NMR sees it, is C_Q = eQV_zz/h, where V_zz is the largest principal value in size of the electric field gradient at the nucleus, with the atoms at rest and no spin. η is that tensor's asymmetry, from 0 to 1, and near 1 the sign of C_Q means little. Q is 2.85783 for ²H, −25.58 for ¹⁷O, 772 for ¹¹⁵In, 107 for ⁷¹Ga and 122 for ⁶⁷Zn, in mb (Pyykkö, Mol. Phys. 116, 1328, 2018), the last good to 8%. The cores are frozen, so their polarisation is left out. The atoms described are any H, any hydroxyl's O, the nearest metal to any H on metal and, where electrons are trapped, the nearby metal or pair of metals whose spheres gain most s electrons in r²SCAN. Beside an H, those must also match the metals that hold the electrons in our DFT code. If that leaves no O or no metal, the most changed one is added, which is that within 4 Å whose 1s level the defect moves most, up or down. In, Ga and Zn count as bonded to O within 2.65, 2.35 and 2.5 Å, and to H within 2.45, 2.2 and 2.25, and H to O within 1.3.", "film's_making": "The film is modelled by 8 cubic, periodic and stoichiometric cells of 168 atoms, with no surface and no hydrogen of their own. A learned potential cooled each from a melt, at 10 K/ps from 1,900 to 700 K, at no pressure. r²SCAN relaxed the cells to zero pressure, though a cube keeps a shear stress of about 1 GPa, and aged them: it put a vacancy (neutral, and +2) or a proton at each O, or a hydride beside each metal atom, relaxed, undid that and relaxed again, and kept any form that was over 0.04 eV lower with no O–O or metal–metal bond. A wider search can still find lower ones. A sputtered or ALD film isn't made so, and its structure may differ.", "known_errors": "Against PySCF's r²SCAN with all electrons in 11 small molecules, the gradients at In, Ga and Zn were on average 10 to 12% too small with the usual potentials, and 2 to 4% with semicore ones, which free the next s and p shells. With either they were about 4% too small at O, and 3% too large at H. In four cells of amorphous InGaZnO₄, semicore potentials raised In's by 10%, Ga's by 9% and Zn's by 4%. No value here is corrected for that. In five defects' cells with the usual potentials, a cutoff of 600 eV or four k-points moved an element's in r²SCAN by under 1% on average. No larger cell was tried, and no second code has repeated a film.", "lab_check": "Against seven measured couplings of Zn, Ga and O in crystalline oxides and hydroxides, r²SCAN's median miss was 20%, which misses our bar of 15%, LAK's 20% and HSE06's 18%. r²SCAN's were 20 to 26% too small at three Ga, 43% at the one Zn, and up to 17% too large at three O. With semicore potentials, which we tried afterwards, its median miss was 18%. We found none at In or H, or in a film.", "series": "Quadrupole couplings: oxygen vacancies in amorphous Ga–Zn oxide (Ga:Zn = 2:1)", "cell": {"name": "cell 5, site 164", "atoms_with_no_defect": "Ga48 Zn24 O96", "side_Å": 12.79, "film's_density_g/cm³": 5.08}, "charge": "0", "metals_about_the_vacant_site_in_the_perfect_film": "Ga2Zn", "atoms_within_4_Å_of_the_defect_or_described_below,_by_their_numbers_in_this_cell,_xyz_in_Å": "the vacant site: 0.00 0.00 0.00; Ga 15: -0.36 1.22 -0.64; Ga 21: 1.31 -0.68 0.16; Zn 70: -1.41 -1.48 0.59; O 127: 0.36 -2.28 0.53; O 150: 2.14 0.34 1.60; O 93: -2.54 -0.71 -0.94; O 125: -2.09 1.86 0.06; O 130: -0.90 1.11 -2.43; O 85: 0.51 2.80 -0.23; O 72: -0.09 -1.67 -2.42; O 136: -2.39 -0.14 1.88; Zn 52: 1.27 2.32 1.54; Ga 46: -1.58 -0.60 -2.56; O 117: 0.15 1.29 2.97; O 116: 2.95 -1.56 -0.38; Ga 44: -3.39 0.51 0.26; Zn 57: 0.10 -3.33 -1.29; Ga 42: -1.68 1.18 3.03; Ga 0: 1.45 -0.01 3.57; O 110: 3.13 1.53 -1.70", "nuclei": [{"nucleus": "¹⁷O of atom 127", "is": "the most changed O within 4 Å", "neighbours_(and_how_many_O_each_metal_has)": "Ga at 1.91 Å (3 O), Zn at 1.94 Å (4 O), Zn at 2.11 Å (4 O), Zn at 2.13 Å (4 O)", "from_the_defect_Å": 2.37, "in_the_perfect_film": "Ga at 1.86 Å (4 O), Zn at 2.03 Å (4 O), Zn at 2.05 Å (4 O), Zn at 2.11 Å (5 O)", "moved_from_there_Å": 0.26, "in_the_perfect_film_in_r²SCAN": {"C_Q_MHz": -2.21, "η": 0.7}, "C_Q_MHz": {"r²SCAN": 2.1, "LAK": 1.97, "HSE06": 2.17}, "η": {"r²SCAN": 0.83, "LAK": 0.86, "HSE06": 0.78}}, {"nucleus": "⁷¹Ga of atom 21", "is": "a metal with a share of the trapped electrons", "neighbours": "O at 1.91, 1.93 and 1.94 Å; nearest metal Ga at 2.65 Å", "from_the_defect_Å": 1.49, "in_the_perfect_film": "O at 1.84, 1.86, 1.86 and 1.88 Å; nearest metal Zn at 2.84 Å", "moved_from_there_Å": 0.43, "s_electrons_gained_in_r²SCAN": 0.08, "in_the_perfect_film_in_r²SCAN": {"C_Q_MHz": 33.0, "η": 0.14}, "C_Q_MHz": {"r²SCAN": 24.5, "LAK": 25.1, "HSE06": 25.2}, "η": {"r²SCAN": 0.47, "LAK": 0.53, "HSE06": 0.49}}, {"nucleus": "⁷¹Ga of atom 15", "is": "a metal with a share of the trapped electrons", "neighbours": "O at 1.85, 1.88 and 1.97 Å; nearest metal Ga at 2.65 Å", "from_the_defect_Å": 1.42, "in_the_perfect_film": "O at 1.81, 1.82, 1.83 and 1.87 Å; nearest metal Zn at 2.93 Å", "moved_from_there_Å": 0.43, "s_electrons_gained_in_r²SCAN": 0.07, "in_the_perfect_film_in_r²SCAN": {"C_Q_MHz": -13.6, "η": 0.88}, "C_Q_MHz": {"r²SCAN": 21.5, "LAK": 22.3, "HSE06": 22.4}, "η": {"r²SCAN": 0.18, "LAK": 0.26, "HSE06": 0.18}}], "other_atoms_within_4_Å": {"columns": "the atom (and its neighbours), its distance from the defect in Å, C_Q in MHz in the perfect film in r²SCAN, the same here in r²SCAN, LAK and HSE06, and η here in r²SCAN", "rows": ["Zn 70 (4 O, was 5 O) 2.12 -33.4 -20.1 -20.5 -21.0 0.83", "O 150 (Ga3Zn) 2.69 3.46 3.18 3.06 3.27 0.69", "O 93 (Ga2Zn2) 2.80 -4.45 -3.63 3.46 -3.79 0.95", "O 125 (Ga3) 2.80 5.51 5.63 5.28 5.81 0.33", "O 130 (Ga2Zn) 2.82 6.02 6.10 5.64 6.30 0.17", "O 85 (Ga2Zn) 2.85 5.29 5.14 4.83 5.27 0.72", "O 72 (Ga2Zn) 2.94 4.92 4.34 4.06 4.49 0.59", "O 136 (Ga3Zn) 3.05 -3.44 -3.06 -2.88 -3.18 0.36", "Zn 52 (5 O) 3.06 -11.3 -8.2 -8.4 -8.4 0.61", "Ga 46 (4 O) 3.07 -10.6 -11.3 -11.2 -11.7 0.66", "O 117 (Ga2Zn) 3.24 5.45 5.22 4.85 5.41 0.78", "O 116 (Ga2Zn) 3.36 5.97 5.86 5.57 6.02 0.81", "Ga 44 (5 O) 3.44 15.9 19.6 19.6 20.3 0.43", "Zn 57 (4 O) 3.57 -20.8 -22.6 -22.9 -23.5 0.72", "Ga 42 (4 O) 3.66 -12.9 -13.0 -13.0 -13.6 0.80", "Ga 0 (5 O) 3.85 12.9 14.4 14.5 15.1 0.64", "O 110 (Ga2Zn) 3.88 4.89 4.91 4.63 5.04 0.65"]}, "run_times": ["r²SCAN ground state, with core levels and field gradients, in VASP, 2 runs (167 to 168 atoms): 392 to 681 s each on 16 vCPUs (AMD EPYC, Intel Xeon).", "LAK ground state, with core levels and field gradients, in VASP (167 atoms): 1,211 s on 16 vCPUs (AMD EPYC).", "HSE06 ground state, with core levels and field gradients, in VASP (167 atoms): 3,723 s on 16 vCPUs (AMD EPYC)."]}